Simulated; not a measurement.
{"formula": "Ag2MgSnS4", "space_group": "P-42m", "property": "point defect", "of": {"defect": "S vacancy"}, "method": {"name": "HSE06 supercell at one k-point, with the atoms held where r²SCAN left them after a search in PBEsol, and corrected for its size", "program": "VASP 6.6.1, with our DFT code for the band gap and the permittivities, and pydefect 0.10.1 for the correction", "known_error": "Seven anion vacancies' levels were 0.5 eV from measured ones on average."}, "notes": ["Charges from +2 to 0 were calculated, in a supercell of 48 atoms whose images lie 10.0 Å apart. There, at one mean-value k-point, away from Γ, VASP relaxed seven defect structures with PBEsol, and then, with r²SCAN, the best at each charge that the defect held. A relaxation stops, often at its first step in the second functional, once it is predicted to gain under 4 meV more in the first or 8 meV in the second, and that gain is counted. One that runs out of steps may have up to 50 meV left. The size correction (after Kumagai and Oba) uses a static permittivity of 8.3 to 8.6 by axis.", "Only the nearest neighbours are listed, so longer bonds may be left out.", "The remaining notes are on the crystal's structure and ground state.", "r²SCAN puts Cu's and Ag's filled d levels too high, so such a compound's gap is typically 0.6 to 1.1 eV too narrow, and can close."], "caution": "Some of these results are doubtful; see the notes after them.", "values": {"host_band_gap_eV": 1.59, "stable_charges": null, "transition_levels": [{"charges": "+2/0", "above_valence_band_eV": 0.47, "below_conduction_band_eV": 1.12}]}, "structure": {"cell": {"a": 5.65, "c": 5.98}, "sites": [["Ag", "2e", 0.5, 0, 0], ["Mg", "1b", 0.5, 0.5, 0.5], ["Sn", "1c", 0, 0, 0.5], ["S", "4n", 0.2471, 0.2471, 0.2653]], "relaxed_in": "r²SCAN", "starting_structure": "a calculated one, made by putting other elements into a structure from the Materials Project or the Crystallography Open Database and relaxing it with the learned potential PET-OMat"}, "ground_state": {"method": "r²SCAN", "program": "our DFT code", "energy_above_hull_meV_per_atom": 22, "magnetic_order": "none"}, "notes_on_the_results": {"notes": ["VASP then ran HSE06 on four of the defect's structures and on the perfect cell, with the atoms held. Those are the states that were stable in r²SCAN or might become so, and the hybrid hasn't tested any other charge. The valence-band top is the perfect cell's highest level, moved by r²SCAN's step from its k-point to the true top, and the gap of 1.6 eV is HSE06's by our DFT code. These values leave out spin–orbit coupling, which narrows the ground state's gap by 0.02 eV.", "The study in r²SCAN has these doubts. A separate search, for the crystal's doping limits, found this defect lower, with a formation energy at the valence-band top of 4.56 eV at a charge of −2. So which charges are stable isn't settled, nor is any level or energy that this undercuts. The hybrid ran only on its structures, so a level beside a charge of −2 isn't settled here either.", "As the Fermi level rises through the gap, the defect's charge seems to go from +2 to 0. (+2/0) lies 0.47 eV above the valence-band top and 1.12 eV below the conduction-band bottom. It takes more than one electron at once (negative U), and there the charge +1 lies 0.32 eV higher. No negative state was found to be stable in the gap.", "Counting from the valence-band top, the study from r²SCAN's energies, in the same gap, has (+2/0) at 0.44 eV.", "At a charge of +2, one Sn atom nearby moves 1.2 Å away from the site, and then has 3 S at 2.38 Å. At a charge of 0, its nearest Sn (at first 2.42 Å away) moves about 0.5 Å inwards, its nearest Mg (at first 2.46 Å away) moves about 0.5 Å outwards, and its 2 nearest Ag (at first 2.55 Å away) move about 0.7 Å outwards.", "No run was made at a negative charge, since the search stops where PBEsol shows no level of the defect's own for more electrons, so such a state isn't ruled out.", "The remaining notes are on the crystal's structure and ground state.", "Another structure of this formula, one from Alexandria in space group I-4, lies 17 meV per atom below the crystal."]}, "run_times": {"this_property": ["Our DFT code, r²SCAN single point (8 atoms, 48 k-points): 9 s on 4 vCPUs (Intel Xeon).", "Our DFT code, HSE06 single point with band energies (8 atoms, 5×5×5 k-mesh, bands at 3 k-points): 49 s on 16 vCPUs (AMD EPYC).", "Our DFT code, r²SCAN single point with band energies (8 atoms, 5×5×5 k-mesh, bands at 4 k-points): 13 s on 4 vCPUs (Intel Xeon).", "Our DFT code, r²SCAN DFPT Γ-point phonons, permittivity and Born charges with their ground state (8 atoms, 128 k-points, further k-points of its own for the field's response): 35 s on 16 vCPUs (AMD EPYC).", "pydefect, finite-size charge corrections, 13 runs: 1 to 5 s each on 4 vCPUs, summing to 32 s.", "Its runs, timed or not, include those on the perfect crystal, and the semilocal search for the defect's structures."]}}